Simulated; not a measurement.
{"formula": "C8H23Cl2N3V", "space_group": "Cc", "property": "relaxed structure and formation energy", "method": {"name": "r²SCAN+rVV10", "program": "dft", "known_error": "On molecular and organic crystals with hydrogen in our tests, none with a Hubbard U, it put 14 formation energies 0.1 eV per atom below their measured enthalpies, and made volumes 5% too small, on average. Its competing phases and elements may have used any of our builds. Put on one zero, their energies agreed within 0.13 meV per atom in nine of ten, but about one magnetic run in fifty ended in another state."}, "notes": ["The hull is built from a list of measured and predicted phases of these elements, in the same method. Most of those were relaxed by a learned potential and then loosely by DFT, which in a few left the potential's cell as it was.", "In our tests the cohesive energies of 22 transition metals missed by 0.4 eV per atom on average, and a compound carries its elements' errors in proportion.", "The formation energy leaves out zero-point energy, which matters with so much hydrogen, and in our tests those of compounds rich in N–H bonds lay 0.06 to 0.19 eV per atom below their measured enthalpies.", "The cohesive energy is relative to free atoms, and not to free molecules.", "An organic compound can lie far above the hull and still keep, since its bonds change only over high barriers.", "The groups are judged by their atoms' distances, and leave out bonds to metals.", "A label such as N1 counts that element's sites, in the structure's order.", "The formation energy is relative to N₂ molecules, H₂ molecules, bcc V, graphite and Cl₂ molecules.", "Our list of phases has no other structure of this formula, so none was compared.", "Without a U, the gap in r²SCAN+rVV10 of a compound with moments on an open d shell can be several times too narrow.", "r²SCAN+rVV10 can choose the wrong magnetic order, or give one to a crystal that really has none."], "caution": "Some of these results are doubtful; see the notes after them.", "structure": {"cell": {"a": 16.489, "b": 9.146, "c": 11.818, "beta": 127.44}, "sites": [["N", "4a", 0, 0.0994, 0], ["N", "4a", 0.1127, 0.1493, 0.489], ["N", "4a", 0.2415, 0.0653, 0.9745], ["H", "4a", -0.004, 0.4639, 0.4601], ["H", "4a", 0.0128, 0.3043, 0.5582], ["H", "4a", 0.0272, 0.0699, 0.1008], ["H", "4a", 0.0196, 0.2995, 0.2488], ["H", "4a", 0.0649, 0.3087, 0.0701], ["H", "4a", 0.075, 0.472, 0.327], ["H", "4a", 0.1528, 0.3238, 0.3471], ["H", "4a", 0.1865, 0.4966, 0.6006], ["H", "4a", 0.2065, 0.341, 0.7044], ["H", "4a", 0.1928, 0.2798, 0.8973], ["H", "4a", 0.2131, 0.026, 0.8758], ["H", "4a", 0.2631, 0.3501, 0.6165], ["H", "4a", 0.2971, 0.2662, 0.0824], ["H", "4a", 0.3179, 0.2373, 0.9537], ["H", "4a", 0.3202, 0.132, 0.5646], ["H", "4a", 0.3657, 0.0166, 0.1854], ["H", "4a", 0.3452, 0.4255, 0.4185], ["H", "4a", 0.37, 0.4438, 0.2923], ["H", "4a", 0.3938, 0.0092, 0.0619], ["H", "4a", 0.4062, 0.4142, 0.9173], ["H", "4a", 0.4342, 0.2012, 0.5006], ["H", "4a", 0.4369, 0.2012, 0.8691], ["H", "4a", 0.4662, 0.2084, 0.3827], ["V", "4a", 0.1188, 0.0288, 0.9877], ["C", "4a", 0.0055, 0.3455, 0.4656], ["C", "4a", 0.0863, 0.3536, 0.3414], ["C", "4a", 0.1002, 0.3053, 0.4764], ["C", "4a", 0.1951, 0.3777, 0.6079], ["C", "4a", 0.2635, 0.2221, 0.9768], ["C", "4a", 0.3365, 0.0151, 0.578], ["C", "4a", 0.3989, 0.4683, 0.401], ["C", "4a", 0.491, 0.2402, 0.4883], ["Cl", "4a", 0.0146, 0.1041, 0.7487], ["Cl", "4a", 0.2288, 0.1188, 0.2227]], "relaxed_in": "r²SCAN+rVV10", "before_relaxation": {"source": "a measured one from the Crystallography Open Database", "space_group": "Cc", "cell": {"a": 17.139, "b": 9.122, "c": 12.098, "beta": 126.55}, "sites": [["N", "4a", 0, 0.0681, 0], ["N", "4a", 0.1147, 0.1535, 0.4872], ["N", "4a", 0.2349, 0.0733, 0.9737], ["H", "4a", 0.0118, 0.462, 0.4941], ["H", "4a", 0.0148, 0.3051, 0.5559], ["H", "4a", 0.0218, 0.033, 0.0927], ["H", "4a", 0.0251, 0.3353, 0.2793], ["H", "4a", 0.0427, 0.2811, 0.0621], ["H", "4a", 0.0863, 0.4784, 0.3625], ["H", "4a", 0.1402, 0.3376, 0.3584], ["H", "4a", 0.1828, 0.4802, 0.6177], ["H", "4a", 0.1926, 0.3319, 0.6957], ["H", "4a", 0.1945, 0.2817, 0.8998], ["H", "4a", 0.2119, 0.0381, 0.8806], ["H", "4a", 0.2469, 0.3475, 0.6251], ["H", "4a", 0.2734, 0.2753, 0.0634], ["H", "4a", 0.3058, 0.2475, 0.9654], ["H", "4a", 0.3136, 0.1182, 0.5569], ["H", "4a", 0.3487, 0.0077, 0.1695], ["H", "4a", 0.366, 0.4829, 0.4353], ["H", "4a", 0.3745, 0.448, 0.3132], ["H", "4a", 0.3778, 0.0153, 0.0661], ["H", "4a", 0.4133, 0.3991, 0.8935], ["H", "4a", 0.437, 0.2533, 0.5215], ["H", "4a", 0.4524, 0.1727, 0.8929], ["H", "4a", 0.4516, 0.232, 0.4036], ["V", "4a", 0.1174, 0.0258, 0.989], ["C", "4a", 0.0119, 0.3558, 0.482], ["C", "4a", 0.087, 0.371, 0.361], ["C", "4a", 0.1013, 0.313, 0.4869], ["C", "4a", 0.1883, 0.3733, 0.6175], ["C", "4a", 0.2538, 0.2331, 0.9757], ["C", "4a", 0.327, 0.0132, 0.5756], ["C", "4a", 0.406, 0.496, 0.4027], ["C", "4a", 0.4812, 0.2698, 0.4965], ["Cl", "4a", 0.0176, 0.1137, 0.7622], ["Cl", "4a", 0.2171, 0.1111, 0.2157]]}}, "values": {"formation_energy_eV_per_atom": -0.323, "energy_above_hull_meV_per_atom": 114, "cohesive_energy_eV_per_atom": 4.04, "band_gap_eV": 2.32, "gap_is_direct": true, "least_direct_gap_eV": 2.32, "density_g_per_cm3": 1.33, "volume_Å3_per_atom": 9.56, "magnetic_order": "ferromagnetic", "kind_of_order_is_decided_in_this_method": false, "net_moment_μB_per_formula_unit": 1.0, "covalent_groups_of_non_metals_per_formula_unit": {"C2H7N": 2, "C4H9N": 1}, "dimensions_of_bonding": 0, "is_polar": true, "nearest_neighbours_Å": {"N–H": 1.02, "H–C": 1.09, "N–C": 1.44, "N–V": 1.63, "V–Cl": 2.35}, "neighbours": {"N1 and N3": "1 H at 1.02 Å, 2 C at 1.47 Å (C–N–C 110°) and 1 V at 2.15 Å", "N2": "1 C at 1.44 Å and 1 V at 1.63 Å (C–N–V 175°)", "H1, H2, H4, H5, H6, H7, H8, H9, H10, H12, H13, H14, H15, H16, H17, H18, H19, H20, H21, H22 and H23": "1 C at 1.09 to 1.10 Å", "H3 and H11": "1 N at 1.02 Å, facing 1 Cl at 2.38 to 2.46 Å (N–H···Cl 146 to 151°)", "V": "3 N (1 at 1.63 and 2 at 2.15 Å) and 2 Cl at 2.35 and 2.36 Å [VN₃Cl₂ square pyramid]", "C1, C2 and C4": "3 H at 1.09 Å and 1 C at 1.53 Å", "C3": "1 N at 1.44 Å and 3 C at 1.53 Å", "C5, C6, C7 and C8": "3 H at 1.09 to 1.10 Å and 1 N at 1.47 Å", "Cl1 and Cl2": "1 V at 2.35 to 2.36 Å"}, "lowest_mixture_of_other_formulas": [{"formula": "CH4", "space_group": "I-43m", "share_of_atoms": 0.507, "formation_energy_eV_per_atom": -0.258, "structure_is_from": "the Materials Project"}, {"formula": "NH4Cl", "space_group": "P-43m", "share_of_atoms": 0.324, "formation_energy_eV_per_atom": -0.706, "structure_is_from": "the Materials Project"}, {"formula": "C", "share_of_atoms": 0.115}, {"formula": "VN", "space_group": "P-6m2", "share_of_atoms": 0.054, "formation_energy_eV_per_atom": -1.436, "structure_is_from": "the Materials Project"}], "energy_above_that_mixture_meV_per_atom": 114}, "measured": ["Measured at 180 K: a = 17.139 Å, b = 9.122 Å, c = 12.098 Å and β = 126.55° (Zanchin et al., Polymer Chemistry, 2019; COD 1552542). The relaxed volume is 6.9% smaller. In the measured cell, the relaxed fractional coordinates put the farthest atom 0.63 Å from its measured place."], "notes_on_the_results": {"notes": ["DFT reaches this structure both by itself and after a learned potential has taken the relaxation's first steps. No distortion of lower symmetry was looked for, except any that an order of spins or orbitals brings, so the crystal may be unstable against one.", "The lowest orders that were compared lie within 1 meV per magnetic atom of each other, so in this method the crystal would order only below about 10 K, if at all, unless other pairs of spins couple more strongly.", "Its volume ends 7% smaller than in the measured structure from which it began. The calculation leaves out thermal and zero-point expansion.", "The strongest bonds, judged by their lengths, form separate VC₈N₃H₂₃Cl₂ groups, and the shortest contact between those is H–H at 2.29 Å. Between atoms other than H it is N–Cl at 3.31 Å.", "The magnetic order is undecided, since the lowest states are too close to rank with confidence.", "The band gap is direct, at the zone-boundary point k = (1, 0, 0). Both edges of the gap belong to the majority spin. The conduction bands are as low at a point near k = (0, 0.67, 0), to within 0.01 eV. Here k is in the reciprocal axes of the conventional cell."]}, "run_times": {"relaxation_and_ground_state": ["The learned potential PET-OMat, first guess at the structure, which DFT may not use (74 atoms): 43 s on 4 vCPUs (AMD EPYC).", "r²SCAN+rVV10 single point, 14 runs: from 9 s (74 atoms, 16 k-points, light settings) to 30 s (148 atoms, 8 k-points, spin-polarised, light settings) on 16 vCPUs, summing to 5.0 min.", "r²SCAN+rVV10 relaxation, 6 runs (spin-polarised): from 29 s (74 atoms, 16 k-points, 2 steps) to 2.2 min (148 atoms, 32 k-points, 2 steps) on 16 vCPUs (AMD EPYC), summing to 6.8 min.", "r²SCAN+rVV10 single point with band energies, 2 runs (74 atoms, 4×4×4 k-mesh, spin-polarised): 68 s (bands at 14 k-points) and 1.8 min (bands at 47 k-points) on 16 vCPUs (AMD EPYC).", "Together these used 4.0 vCPU-hours."]}}